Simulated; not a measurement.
{"formula": "Rb3Bi3NpS8", "space_group": "R-3m", "property": "Bader charges", "method": {"name": "r²SCAN+rVV10, with Bader's analysis of the density", "program": "our DFT code", "known_error": "In our tests on over 100 crystals, our DFT code's and VASP's mean charges of an element differed by 0.01 e in the median, and by about 0.3 e at most, in perchlorates, where our DFT code's match a calculation with all the electrons."}, "notes": ["A Bader charge is not an oxidation state: in a salt it's usually smaller, and in an alloy it also counts how the atoms share the space.", "Our own script averages the atoms' charges, and gives any maximum of the density on a bond between two like atoms of a non-metal or metalloid to those atoms.", "The values leave out spin–orbit coupling.", "The remaining notes are on the crystal's structure and ground state.", "A partly filled 5f shell has several states in r²SCAN, and a calculation can end in one that is up to 0.1 eV per atom above the lowest, with another gap and another ranking of the magnetic orders.", "The ground state's moments on neptunium are the spins alone, without the orbital moments that spin–orbit coupling brings. The real moments on neptunium, and their order, may be quite different, or they may vanish.", "r²SCAN puts the filled 5f levels of neptunium too high and the empty ones too low, so the real gap may be much wider than r²SCAN's.", "With spin–orbit coupling a gap in r²SCAN+rVV10 is usually too narrow, so it needn't be nearer the real one than the gap without.", "r²SCAN+rVV10 can choose the wrong magnetic order, or give one to a crystal that really has none."], "caution": "The crystal's structure or ground state is in some doubt; see the notes after the results.", "values": {"mean_charges_e": {"Rb": 0.81, "Bi": 1.39, "Np": 2.02, "S": -1.08}, "mean_basin_volumes_Å3": {"Rb": 28.2, "Bi": 22.2, "Np": 19.2, "S": 32.5}}, "structure": {"cell": {"a": 8.164, "c": 23.319}, "sites": [["Rb", "9d", 0.5, 0, 0.5], ["Bi", "9e", 0.5, 0, 0], ["Np", "3a", 0, 0, 0], ["S", "6c", 0, 0, 0.2659], ["S", "18h", 0.1599, 0.8401, 0.0642]], "relaxed_in": "r²SCAN+rVV10", "starting_structure": "a calculated one from the Alexandria database"}, "ground_state": {"method": "r²SCAN+rVV10", "program": "our DFT code", "energy_above_hull_meV_per_atom": 0, "magnetic_order": "antiferromagnetic", "kind_of_order_is_decided_in_this_method": false}, "notes_on_the_results": {"notes": ["The basins leave out 4% of the cell, where the density is under 0.001 electrons per bohr³.", "The remaining notes are on the crystal's structure and ground state.", "The magnetic order is undecided, since the orders that were compared may have ended in different structures or states.", "The ground state's band edges weren't searched for again with spin–orbit coupling, so its gap with that may be too wide."]}, "run_times": {"this_property": ["Our DFT code, r²SCAN+rVV10 single point with Bader charges (30 atoms, 54 k-points, spin-polarised): 6.4 min on 16 vCPUs (Intel Xeon)."]}}